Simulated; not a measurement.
{"formula": "Ag5(PO4)Se", "space_group": "P4/nmm", "property": "point defect", "of": {"defect": "Co on Ag's site", "site": ["Ag", "2c", 0.25, 0.25, 0.0308]}, "method": {"name": "r²SCAN supercell at one k-point, searched from several starting structures in PBEsol, corrected for its size, and set against HSE06's band edges", "program": "VASP 6.6.1, with our DFT code for the band edges and the permittivity, and pydefect 0.10.1 for the correction", "known_error": "Twenty-nine levels of Ti to Cu, nearly all in tetrahedral semiconductors, were 0.2 eV from measured ones on average, but both in gaps of over 3.5 eV were 0.8 too high; formation energies were 0.5 eV off for Schottky and Frenkel pairs, nearly all in halides, and a like calculation of neutral oxygen vacancies was 0.8 eV off."}, "notes": ["Only the nearest neighbours are listed, so longer bonds may be left out.", "The remaining notes are on the crystal's structure and ground state.", "r²SCAN puts Cu's and Ag's filled d levels too high, so such a compound's gap is typically 0.8 to 1.5 eV too narrow, and can close."], "caution": "Some of these results are doubtful; see the notes after them.", "values": {"stable_charges": null, "transition_levels": null, "formation_energy_with_fermi_level_at_valence_band_top_eV": null, "formation_energy_with_fermi_level_in_mid_gap_eV": null}, "structure": {"origin_choice": 2, "cell": {"a": 6.872, "c": 7.29}, "sites": [["Ag", "2c", 0.25, 0.25, 0.0308], ["Ag", "8j", 0.032, 0.032, 0.3053], ["P", "2a", 0.75, 0.25, 0], ["O", "8i", 0.25, 0.5656, 0.8775], ["Se", "2c", 0.25, 0.25, 0.5082]], "relaxed_in": "r²SCAN", "starting_structure": "a calculated one from the Materials Project"}, "ground_state": {"method": "r²SCAN", "program": "our DFT code", "energy_above_hull_meV_per_atom": 0, "magnetic_order": "none"}, "notes_on_the_results": {"notes": ["Charges from +4 to −2 were calculated, in a supercell of 66 atoms whose images lie 9.7 Å apart. There, at one mean-value k-point, away from Γ, VASP relaxed 37 defect structures with PBEsol, and then, with r²SCAN, the best at each charge that the defect held. A relaxation stops, often at its first step in the second functional, once it is predicted to gain under 4 meV more in the first or 8 meV in the second, and that gain is counted. One that runs out of steps may have up to 50 meV left. The size correction (after Kumagai and Oba) uses a static permittivity of 10.4 to 15.1 by axis. Of two sites it is on the one that is lowest at a charge of +2, by 0.34 eV in PBEsol. Its other charges were started only there, and on another site its levels may differ.", "The band edges are HSE06's, by our DFT code, 1.4 eV apart. Aligned by the mean electrostatic potential, HSE06's valence-band top lies 0.53 eV below r²SCAN's, and its conduction-band bottom 0.22 eV above r²SCAN's, whose gap is 0.60 eV with the supercell's settings. Unless it is said below, a deep level stays put while those edges move, so its depth changes by that edge's shift.", "The defect's levels aren't settled, since at a charge of −2 a run didn't finish or didn't settle.", "The study goes on without counting those runs of the defect, so none of the numbers below is settled. As the Fermi level rises through the gap, the defect's charge goes from +1 to 0. (+1/0) isn't settled: at a charge of 0, a further electron may well be held like the one before it, but this method can't show by how much. It isn't known whether the defect can turn negative.", "At a charge of +1, with three unpaired electrons and 91% of the atoms' spin on one Co, it has 4 O at 2.03 Å, where Ag had 4 O at 2.44 Å and 4 Ag at 2.91 Å (of which 4 Ag are now 3.47 to 3.53 Å away), and lies 0.8 Å off the site.", "Formation energy, not settled: 0.94 eV with the Fermi level in mid-gap (0.27 eV at the valence-band top and 1.60 eV or less at the conduction-band bottom), under the conditions of growth that favour the defect most, with chemical potentials, counted from the elements at 0 K, of −1.33 eV for Co and 0.00 eV for Ag, in equilibrium with elemental Ag, solid Ag₂Se from the Materials Project and solid Co₃(PO₄)₂ from the Materials Project.", "At a charge of −2 at least one starting structure didn't settle, or rearranged the whole cell, and is left out. Where Co has a partly filled d or f shell, its levels are less sure, since r²SCAN misplaces such a shell. At a charge of +2 a state with two unpaired electrons lay lowest in PBEsol, but had some of its charge in a band. So the one that was kept, with no unpaired electrons, may be an excited state, and that charge more stable than it seems.", "These further numbers aren't settled. By r²SCAN's own states, at +2, +1, 0, −1 and −2, (+1/0) lies 0.26 eV inside the conduction band. A carrier in a wide orbital is counted from its band edge there, and moves with it from r²SCAN to HSE06. The energy of so spread an electron depends on the cell. At its one k-point, the perfect crystal's lowest empty level lies 0.62 eV above the conduction-band bottom."]}, "run_times": {"this_property": ["Our DFT code, r²SCAN single point (22 atoms, 36 k-points): 24 s on 4 vCPUs (Intel Xeon).", "Our DFT code, HSE06 single point with band energies (22 atoms, 54 k-points, bands at 1 k-point): 3.4 min on 16 vCPUs (Intel Xeon).", "Our DFT code, r²SCAN single point with band energies (22 atoms, 54 k-points, bands at 4 k-points): 37 s on 4 vCPUs (Intel Xeon).", "Our DFT code, r²SCAN DFPT Γ-point phonons, permittivity and Born charges with their ground state (22 atoms, 5×5×5 k-mesh, 8×8×8 k-mesh for the density and further k-points of its own for the field's response): 18 s on one H100 GPU.", "pydefect, finite-size charge corrections, 35 runs: 2 to 4 s each on 4 vCPUs, summing to 84 s.", "Its runs, timed or not, include those on the perfect crystal, and any on an element, but not those behind its hull of competing phases."]}}